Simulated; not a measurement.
{"formula": "CuMnVO4", "space_group": "Cmcm", "property": "electronic permittivity and Born charges", "method": {"name": "HSE06 perturbation theory, with the ions held, on the structure from r²SCAN+U (U = 1.7 eV on Mn and 1 eV on V), in its magnetic order", "program": "dft", "known_error": "In our tests of HSE06 on 15 magnetic insulators, beside four in which it gave no value or didn't finish, the electronic permittivity was typically 6% from the measured one, and no crystal's mean error was much over 10%, except in two compounds of Eu, whose values were 20 and 51% too high."}, "notes": ["The indices and the reflectance, at normal incidence, hold well below the gap and above the vibrations, and the polarisability is by Clausius and Mossotti's relation. A single permittivity is a mean over directions, and the single index and the reflectance follow from the mean electronic permittivity. The principal indices are listed lowest first, and the birefringence is their spread.", "Tensors have x along a and y in the plane of a and b, and a Born tensor is that of the atom at its site's listed position, with a row for each direction of the field. An element's sites are numbered in the structure's order.", "The structure's stability wasn't tested in HSE06.", "The remaining notes are on the crystal's structure and ground state.", "r²SCAN binds monovalent Cu in oxides too weakly against divalent Cu and the metal, by about 0.1 eV for each Cu atom in our test against measurement. So it makes Cu₂O unstable against CuO and Cu, though the real one is stable.", "In our tests on oxides of divalent Mn or Ni, the gap in r²SCAN with a U was mostly too narrow, by up to 1.8 eV.", "r²SCAN+U can choose the wrong magnetic order, or give one to a crystal that really has none."], "caution": "Some of these results are doubtful; see the notes after them.", "values": {"electronic_permittivity": 5.2, "refractive_index": 2.28, "principal_refractive_indices": [2.164, 2.214, 2.451], "birefringence": 0.287, "reflectance_below_the_gap": 0.152, "electronic_polarisability_Å3_per_formula_unit": 11.3, "electronic_permittivity_tensor": [[4.68, 0, 0], [0, 4.9, 0], [0, 0, 6.01]], "born_charges_e": [{"site": "Cu", "mean": 0.78, "tensor": [[0.88, 0, 0], [0, 0.93, 0], [0, 0, 0.54]]}, {"site": "Mn", "mean": 2.82, "tensor": [[3.13, 0, 0], [0, 2.9, 0.65], [0, -0.48, 2.43]]}, {"site": "V", "mean": 4.15, "tensor": [[4.1, 0, 0], [0, 3.85, 0], [0, 0, 4.49]]}, {"site": "O1", "mean": -1.8, "tensor": [[-0.92, 0, 0], [0, -1.95, -0.84], [0, -1.6, -2.53]]}, {"site": "O2", "mean": -2.07, "tensor": [[-3.13, 0.86, 0], [0.83, -1.89, 0], [0, 0, -1.2]]}]}, "structure": {"cell": {"a": 5.823, "b": 8.725, "c": 6.372}, "sites": [["Cu", "4c", 0, 0.3203, 0.25], ["Mn", "4a", 0, 0, 0], ["V", "4c", 0, 0.6394, 0.25], ["O", "8f", 0, 0.247, 0.5316], ["O", "8g", 0.2447, 0.5204, 0.25]], "relaxed_in": "r²SCAN+U (U = 1.7 eV on Mn and 1 eV on V)", "starting_structure": "a measured one from the Crystallography Open Database"}, "ground_state": {"method": "r²SCAN+U", "program": "dft", "energy_above_hull_meV_per_atom": 25, "magnetic_order": "antiferromagnetic"}, "notes_on_the_results": {"notes": ["Where the gap without exact exchange is narrow or closed, as it is here, HSE06's electronic permittivity can be far off."]}, "run_times": {"this_property": ["HSE06 single point (28 atoms, 24 k-points, spin-polarised): 56 s on 16 vCPUs (AMD EPYC).", "HSE06 DFPT permittivity and Born charges with their ground state (28 atoms, 24 k-points, spin-polarised): 49 min on 32 vCPUs (AMD EPYC).", "Together these used 26 vCPU-hours."]}}